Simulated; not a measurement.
{"formula": "CsNdCdTe3", "space_group": "Cmcm", "property": "relaxed structure and formation energy", "method": {"name": "r²SCAN+rVV10", "program": "our DFT code", "known_error": "On compounds with a large volume per atom in our tests, it missed measured formation enthalpies by 0.06 eV per atom and volumes by 1.7% on average. Its competing phases and elements may have used any of our builds. Put on one zero, their energies agreed within 0.13 meV per atom in nine of ten, but about one magnetic run in fifty ended in another state."}, "notes": ["A learned potential took the relaxation's first steps, and DFT finished it. No distortion of lower symmetry was looked for, except any that an order of spins or orbitals brings, so the crystal may be unstable against one.", "The values with spin–orbit coupling rest on a further run, with no atom moved. All the others leave it out. In our tests on six compounds, our DFT code and VASP differed by 0.01 eV per atom on average in the coupling's effect on the formation energy.", "The hull is built from a list of measured and predicted phases of these elements, in the same method. Most of those were relaxed by a learned potential and then loosely by DFT, which in a few left the potential's cell as it was.", "A label such as Te1 counts that element's sites, in the structure's order.", "The formation energy is relative to bcc Cs, double hcp Nd, hcp Cd and trigonal Te.", "Our list of phases has no other structure of this formula, so none was compared.", "Nd is calculated as trivalent, with its 4f electrons held in the core, so their moment and levels are left out. Its PAW file is pslibrary's, regenerated with an added f projector that was set by agreement with VASP.", "Holding 4f in the core leaves false steps in formation energy from one lanthanide to the next. The energy above the hull mostly cancels these steps. A frozen 4f shell overstates the lanthanides' contraction. In our r²SCAN tests against measured cells, insulators' volumes were typically 2% too large with Pr or Nd and 1 to 2% too small with Dy to Tm, against 0.5% too large with Y, La or Lu.", "The gap in r²SCAN+rVV10 is typically 20 to 30% too narrow, by our tests.", "With spin–orbit coupling a gap in r²SCAN+rVV10 is usually too narrow, so it needn't be nearer the real one than the gap without.", "Its values with spin–orbit coupling are our DFT code's without it, plus the changes that VASP finds in r²SCAN, since our DFT code can't add it with our PAW files that hold 4f electrons in the core."], "structure": {"cell": {"a": 4.584, "b": 16.707, "c": 12.011}, "sites": [["Cs", "4c", 0, 0.2526, 0.25], ["Nd", "4a", 0, 0, 0], ["Cd", "4c", 0, 0.5399, 0.25], ["Te", "4c", 0, 0.9349, 0.25], ["Te", "8f", 0, 0.372, 0.5514]], "relaxed_in": "r²SCAN+rVV10", "before_relaxation": {"source": "a measured one from the Crystallography Open Database", "space_group": "Cmcm", "cell": {"a": 4.573, "b": 16.75, "c": 11.967}, "sites": [["Cs", "4c", 0, 0.2535, 0.25], ["Nd", "4a", 0, 0, 0], ["Cd", "4c", 0, 0.5396, 0.25], ["Te", "4c", 0, 0.9356, 0.25], ["Te", "8f", 0, 0.3737, 0.5512]]}}, "values": {"formation_energy_eV_per_atom": -1.319, "energy_above_hull_meV_per_atom": 0, "band_gap_eV": 1.76, "gap_is_direct": false, "least_direct_gap_eV": 1.84, "density_g_per_cm3": 5.58, "volume_Å3_per_atom": 38.33, "magnetic_order_without_4f_moments": "none", "formation_energy_with_spin_orbit_eV_per_atom": -1.307, "band_gap_with_spin_orbit_eV": 1.52, "least_direct_gap_with_spin_orbit_eV": 1.6, "dimensions_of_bonding": 3, "is_polar": false, "nearest_neighbours_Å": {"Cd–Te": 2.8, "Nd–Te": 3.19, "Cs–Te": 3.81}, "neighbours": {"Cs": "8 Te (2 at 3.81, 4 at 3.91 and 2 at 4.13 Å)", "Nd": "6 Te at 3.19 Å [NdTe₆ octahedron]", "Cd": "4 Te (2 at 2.80 and 2 at 2.89 Å) [CdTe₄ tetrahedron, angles 105 to 117°]", "Te1": "2 Cd at 2.89 Å (105° apart), 2 Nd at 3.19 Å and 2 Cs at 3.81 Å", "Te2": "1 Cd at 2.80 Å, 2 Nd at 3.19 Å and 3 Cs (2 at 3.91 and 1 at 4.13 Å)"}, "shortest_distances_of_other_pairs_Å": {"Nd–Cd": 3.84}, "lowest_mixture_of_other_formulas": [{"formula": "CsNdTe2", "space_group": "R-3m", "share_of_atoms": 0.667, "formation_energy_eV_per_atom": -1.686, "structure_is_from": "the Materials Project"}, {"formula": "CdTe", "space_group": "F-43m", "share_of_atoms": 0.333, "formation_energy_eV_per_atom": -0.517, "structure_is_from": "the Materials Project"}], "energy_above_that_mixture_meV_per_atom": -23}, "measured": ["Measured at an unlisted temperature: a = 4.573 Å, b = 16.750 Å and c = 11.967 Å (Liu et al., Inorganic Chemistry, 2008; COD 4304176). The relaxed volume is 0.3% larger. In the measured cell, the relaxed fractional coordinates put every atom within 0.03 Å of its measured place.", "Measured: density 5.596 g/cm³ (orthorhombic, calculated from X-ray cell).", "Measured: volume 38.20 Å³/atom (293 K, diffraction)."], "notes_on_the_results": {"notes": ["Through its 6 Te, Nd shares edges with 2 Nd and 4 Cd, and corners with 2 Nd (Nd–Te–Nd 140°). Through its 4 Te, Cd shares edges with 4 Nd, and corners with 2 Cd (Cd–Te–Cd 105°). That count leaves out Cs.", "The relaxed crystal is itself among the listed phases, one from the Materials Project, and the Materials Project or the COD lists a sample in its space group.", "No moments survive from a start with parallel spins.", "The band gap is indirect, from Γ to the zone-boundary point k = (0, 1, 0). The least direct gap lies at Γ. Here k is in the reciprocal axes of the conventional cell.", "In VASP's r²SCAN, the gap with spin–orbit coupling is 1.56 eV, against 1.80 eV without it. Its band edges weren't searched for again with spin–orbit coupling, so its gap with that may be too wide."]}, "run_times": {"relaxation_and_ground_state": ["Our DFT code, r²SCAN+rVV10 single point (12 atoms, 24 k-points, spin-polarised): 13 s on 4 vCPUs (AMD EPYC).", "Our DFT code, r²SCAN+rVV10 relaxation, 2 runs (12 atoms): 10 s (96 k-points, 2 steps) and 15 s (24 k-points, 7 steps) on 16 vCPUs (AMD EPYC).", "Our DFT code, r²SCAN+rVV10 single point with band energies (12 atoms, 24 k-points, bands at 48 k-points): 10 s on 16 vCPUs (AMD EPYC).", "Our DFT code, r²SCAN+rVV10 single point with band energies (12 atoms, 24 k-points, bands at 9 k-points): 10 s on 4 vCPUs (AMD EPYC)."]}}